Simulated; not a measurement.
{"formula": "Ag2Mn2TaS6", "space_group": "C2/m", "property": "altermagnetism and spin splitting", "method": {"name": "r²SCAN", "program": "dft", "known_error": "Its classing of a given order agreed with a second analysis for all 137 antiferromagnets in our tests, so it is as sure as the calculated order and structure."}, "notes": ["These values belong to the calculated collinear order, which may well not be the real one, and another order would have others.", "In the calculated order, spins are opposed in all of the Mn–Mn pairs at 3.55 Å and in none at 3.63 Å. The real crystal's pattern can be another.", "The values leave out spin–orbit coupling.", "The remaining notes are on the crystal's structure and ground state.", "Without a U, r²SCAN can turn an insulating sulfide or selenide with moments into a metal, as r²SCAN did GaV₄S₈ in our tests, though most such metals had no gap in HSE06 either.", "r²SCAN can give a metal moments that are too large, or that the real one lacks, and can choose the wrong order."], "caution": "The crystal's structure or ground state is in some doubt; see the notes after the results.", "values": {"is_altermagnet": false, "largest_spin_moment_within_a_sphere_μB": 3.97}, "structure": {"cell": {"a": 6.096, "b": 10.922, "c": 6.33, "beta": 89.91}, "sites": [["Ag", "4g", 0, 0.3354, 0], ["Mn", "4h", 0, 0.3336, 0.5], ["Ta", "2c", 0, 0, 0.5], ["S", "4i", 0.3195, 0, 0.7256], ["S", "8j", 0.1692, 0.1616, 0.2811]], "relaxed_in": "r²SCAN", "starting_structure": "a calculated one from the Alexandria database"}, "ground_state": {"method": "r²SCAN", "program": "dft", "energy_above_hull_meV_per_atom": 61, "magnetic_order": "antiferromagnetic"}, "notes_on_the_results": {"notes": ["It isn't an altermagnet, since a translation takes one spin's atoms to the other's, which makes the two spins' bands the same at every k-point. None of the orders that were searched is one.", "The remaining notes are on the crystal's structure and ground state.", "The crystal's relaxation moved far from the starting structure."]}}